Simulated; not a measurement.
{"property": "capture of carriers at a defect's level", "host": "rutile SnO₂", "formula": "SnO2", "space_group": "P4_2/mnm", "defect": "Pd on a site of Sn", "symbol": "Pd_Sn", "level": "(0/-1)", "series": ["Capture at the levels of Pd_Sn in rutile SnO₂", "Capture at the (0/-1) level of Pd_Sn in rutile SnO₂, alone and with a neighbouring defect", "Capture at the (0/-1) level of defects on a site of Sn in rutile SnO₂", "Capture at the (0/-1) level of Pd on a cation's site, in several hosts"], "method": "Every value is calculated by DFT, and not measured, in our plane-wave PAW DFT code. Each is under its method's name: the screened hybrid HSE06; DD-r²SCAN, which is r²SCAN with a share of 1/ε∞ = 0.243 of unscreened exact exchange; the middle-range hybrid HISS; or plain r²SCAN, whose gap is too narrow. The cell has 120 sites, on r²SCAN's lattice, with one mean-value k-point and smooth cutoffs centred on 510 eV (HSE06 and HISS) and 540 eV (DD-r²SCAN and r²SCAN). Each charge's start came from a search of many sites, shapes and spins in r²SCAN and HSE06. HSE06 relaxed those starts. To find two states that a downhill path joins, one charge's structure is then given the other charge and relaxed. Each method relaxed both states at those spins, and followed each along the line through the minima, with closed shells kept unpolarised. Lower electronic states were searched for at both minima's structures, and not at the other points. The points take a looser SCF tolerance than the default, which moved a test's energy by under 0.2 meV. Where the carrier leaves its orbital on the defect, the difference of the two curves is extended as a straight line. Levels have Kumagai and Oba's correction (Phys. Rev. B 89, 195205), and count from that method's own band edges. The ions beyond the cell are added, as a second vibration that a point charge displaces, to the relaxation energies, Huang–Rhys factors, light, barriers and cross-sections. Cross-sections follow Alkauskas, Yan and Van de Walle (Phys. Rev. B 90, 075202), on each method's anharmonic curves. All take HSE06's electron–phonon coupling with the bands within 26 meV of the edge, uncorrected for the cell's charge, and a point charge's Sommerfeld factor at HSE06's harmonic mean mass. That analysis is by our own code. There is no spin–orbit coupling, dispersion term, vibrational entropy or narrowing of the gap by vibrations.", "lab_check": {"result": "This kind missed most of the marks that were set before it was compared with measurements. Only its levels passed. The figures are HSE06's, mostly for Si, Ge and GaN, and no gate oxide or silicon nitride was checked.", "levels": "Passed in HSE06 and DD-r²SCAN, and missed in the other two. 55 of 57 were found, and missed by 0.13 eV on average (10% of the gap), and by up to 0.67. DD-r²SCAN's missed by 0.13, HISS's by 0.18 and r²SCAN's by 0.28. Differences within a host missed by 0.14 eV, which is 90% of their mean size, though those over 0.2 eV had the right sign in 93% of pairs. The only three in oxides (Ga₂O₃ and ZnO) were all about 0.4 eV too shallow (34 to 71% of their depth). HSE06's gaps of GaN and AlN are 8% too narrow, and the other hybrids' 5 to 16% too wide. Oxides' gaps may be further off.", "relaxation_energies": "Missed. 20 were too large by 0.17 eV on average (53% of the measured mean), as an offset and not a factor, and the other hybrids' were larger still. In GaN about 0.07 eV of that comes from how the measured ones are defined. Changes within a host were good to 28%, and those over 0.1 eV had the right sign in 96% of pairs. Ten phonon energies were 37% too low, largely as they leave out the ions beyond the cell.", "light": "Missed. All 16 energies were too low, by 0.45 eV on average (17%; DD-r²SCAN's missed by 12% and HISS's by 11%) and by up to 1.3 in ZnO, though changes over 0.2 eV within a host all had the right sign. Ten widths in GaN were within 11% on average, but their order was unreliable.", "cross_sections": "Missed badly. 30 of 44 got a value. The 16 that release under three times their relaxation energy were off by a median factor of 10, and by up to 10⁵. The other 14 were off by a median factor of about 6,000, and by up to 10¹⁰ or more, nearly all too low, as were all 7 at attractive centres.", "barriers": "Missed. The cross-sections' own had a value for only 11, which missed by 0.02 eV on average, or as much as their size. Of the 16 classical barriers on the curves, 8 were under 0.1 eV, and the rest were 0.12 to 2.3 eV. So a high barrier or a small cross-section here doesn't show that the real capture is slow."}, "known_error": "A random sample, of 69 levels of 25 defects, was repeated in HSE06 in a cell about twice as large, at one k-point. In gaps over 2 eV the levels moved by 0.3% of the gap on average, the relaxation energies by 1.5% of their mean and the barriers by 5% of theirs. In narrower gaps those were 1.3%, 7% and 27%, the last mostly in a few cases. Cross-sections typically moved under twofold, but at worst by over 10⁵ (in Ge). By the later, fuller set of those repeats, about one in nine distances between the minima, and one in seven Huang–Rhys factors, moved by 10% or more. Searching 26 crossings in all coordinates changed their barriers by about 20% of their mean, and lowered 5 by over 0.1 eV. In a small cell, VASP's HSE06 repeated 172 sums of the two relaxation energies to 0.3% of their mean in the wider gaps, and to 0.5% in the narrower. In one more it ended in another electronic state, and was 55% higher. A barrier that rests on an extended curve is rough. Searching 47 defects again, with three times the random moves, found a state that was over 0.1 eV lower at 5 of their 154 stable charges (3%), all in oxides.", "definitions": "Q is the mass-weighted distance along the straight line from the higher charge's minimum (x = 0) to the lower's (x = 1). A charge's relaxation energy is its energy at the other's structure above its own minimum. Its phonon energy is from the cell's curvature along Q about that minimum, and its Huang–Rhys factor counts the phonons in its relaxation. A barrier on the curves is the least classical energy at which the two states meet, with the carrier at its band's edge. Tunnelling or a crossing off the line can make a real activation energy far lower, and a repulsive centre's field adds to it. Marcus's is (released − λ)²/4λ, for the mean relaxation energy λ, where the two are within twofold. A capture is inverted if it releases more than the final charge's relaxation energy. Light's energies are vertical ones, between the level and that band's edge. They're given where they lie in the gap and both charges keep the carrier on the defect, and don't show that it glows. A width is at half height, for a Gaussian. It takes one vibration along the line for all those in the cell, and so is narrower than they would give wherever soft and stiff ones both take part. A cross-section is for direct capture by many phonons alone, into one final structure, and is the coefficient over √(3kT/m), with the density-of-states mass. It leaves out capture through excited or hydrogen-like states, other vibrations, Auger capture and light, so a real one can be far larger. The carrier is taken to be in its band, though many oxides trap holes by themselves. A host's atom between the sites, with an empty site beside it, has sometimes just swung aside by about 1 Å, with its bonds whole. A small v is a vacancy.", "notes_with_values_in_HSE06_unless_they_name_another_method": ["Some of these results are doubtful; see the notes after them."], "band_gap_eV": {"HSE06": 2.86, "DD-r²SCAN": 3.99, "HISS": 4.05, "r²SCAN": 1.78}, "level_above_valence_band_eV": {"HSE06": 2.8, "DD-r²SCAN": 3.16, "HISS": 3.14, "r²SCAN": 2.16}, "distance_between_the_minima_u½Å": {"HSE06": 1.64, "DD-r²SCAN": 1.66, "HISS": 1.68, "r²SCAN": 1.55}, "longest_move_of_an_atom_Å": {"HSE06": 0.19, "DD-r²SCAN": 0.19, "HISS": 0.2, "r²SCAN": 0.17}, "part_of_each_relaxation_energy_from_ions_beyond_the_cell_eV": 0.28, "states": [{"charge": 0, "net_spin_μB": 0, "structure_in_HSE06": "One Pd lies on a 6-fold site of Sn, with 6 O at 2.00 to 2.01 Å.", "relaxation_energy_eV": {"HSE06": 1.07, "DD-r²SCAN": 1.12, "HISS": 1.2, "r²SCAN": 0.94}, "phonon_energy_meV": {"HSE06": 54, "DD-r²SCAN": 55, "HISS": 57, "r²SCAN": 52}, "Huang_Rhys_factor": {"HSE06": 18.0, "DD-r²SCAN": 19.0, "HISS": 20.0, "r²SCAN": 16.0}}, {"charge": -1, "net_spin_μB": 1, "structure_in_HSE06": "One Pd lies on a 6-fold site of Sn, with 6 O at 2.03 to 2.19 Å.", "relaxation_is_a_rough_one_from_an_extended_curve_in": "HSE06 and r²SCAN", "relaxation_energy_eV": {"HSE06": 1.08, "DD-r²SCAN": 1.15, "HISS": 1.23, "r²SCAN": 0.89}, "phonon_energy_meV": {"HSE06": 48, "DD-r²SCAN": 49, "HISS": 50, "r²SCAN": 46}, "Huang_Rhys_factor": {"HSE06": 20.0, "DD-r²SCAN": 21.0, "HISS": 22.0, "r²SCAN": 17.0}}], "electron_capture": {"reaction": "Pd_Sn(0) + e⁻ → Pd_Sn(-1)", "centre": "neutral", "energy_released_eV": {"HSE06": 0.06, "DD-r²SCAN": 0.83, "HISS": 0.91, "r²SCAN": -0.38}, "barrier_rests_on_an_extended_curve_in": "DD-r²SCAN and HISS", "barrier_on_the_curves_eV": {"DD-r²SCAN": 0.02, "HISS": 0.02}, "Marcus's_barrier_eV": {"HSE06": 0.24, "DD-r²SCAN": 0.02, "HISS": 0.02, "r²SCAN": 0.46}, "absorbed_light_that_frees_the_carrier_eV": {"HSE06": 1.13, "DD-r²SCAN": 1.95, "HISS": 2.11, "r²SCAN": 0.56}, "direct_multiphonon_cross_section_at_300_K_cm²": {"HSE06": 2.7e-19, "DD-r²SCAN": 1.2e-15, "HISS": 1.3e-15, "r²SCAN": 1.2e-23}, "its_range_among_the_hybrids_in_decades": 3.7, "in_HSE06": {"coupling_eV_per_u½Å": 0.036, "coupling_taken_at": "Pd_Sn(-1)", "Sommerfeld_factor_at_300_K": 1.0, "coefficient_at_300_K_cm³_per_s": 6.7e-12, "cross_section_cm²": {"150 K": 8.4e-21, "450 K": 2e-18}, "its_activation_energy_near_300_K_eV": 0.14}}, "hole_capture": {"reaction": "Pd_Sn(-1) + h⁺ → Pd_Sn(0)", "centre": "attractive", "energy_released_eV": {"HSE06": 2.8, "DD-r²SCAN": 3.16, "HISS": 3.14, "r²SCAN": 2.16}, "Marcus's_barrier_eV": {"HSE06": 0.69, "DD-r²SCAN": 0.9, "HISS": 0.76, "r²SCAN": 0.42}, "emitted_light_eV": {"HSE06": 1.73, "DD-r²SCAN": 2.04, "HISS": 1.94, "r²SCAN": 1.22}, "its_width_at_0_K_eV": {"HSE06": 0.56, "DD-r²SCAN": 0.58, "HISS": 0.6, "r²SCAN": 0.53}, "doubts_on_the_cross_section": "The coupling along the line is very weak, as it is where symmetry forbids it, so other vibrations, or a band just past the edge, may carry the capture. An attractive centre often captures much faster through its hydrogen-like states.", "direct_multiphonon_cross_section_at_300_K_cm²": {"HSE06": 9.9e-24, "DD-r²SCAN": "under 1e-24", "HISS": 1.2e-24, "r²SCAN": 5.1e-21}, "in_HSE06": {"coupling_eV_per_u½Å": 0.0017, "coupling_taken_at": "Pd_Sn(-1)", "Sommerfeld_factor_at_300_K": 17.0, "coefficient_at_300_K_cm³_per_s": 9.8e-17, "cross_section_cm²": {"150 K": 2.7e-24, "450 K": 7e-23}, "its_activation_energy_near_300_K_eV": 0.1}}, "agreement_between_methods": {"the_level_lies": {"in the gap's upper half": "HSE06, DD-r²SCAN and HISS", "outside the gap": "r²SCAN"}, "the_lower_barrier_on_the_curves_is": {"the electron's": "HSE06, DD-r²SCAN and HISS", "neither, within 0.05 eV or both too high": "r²SCAN"}, "the_electron's_capture_is": {"not inverted": "HSE06, DD-r²SCAN, HISS and r²SCAN"}, "the_hole's_capture_is": {"inverted": "HSE06, DD-r²SCAN, HISS and r²SCAN"}, "range_of_λ_among_the_hybrids_as_percent_of_its_mean": 12}, "atoms_in_HSE06": {"orbital_that_takes_the_carrier": "By Löwdin's projections at x = 0.5 and one k-point, which can make like atoms differ, it has 46% on Pd1 (mostly d), 15% on O6 (mostly p) and 15% on O3 (mostly p), and 1% on the half of the atoms that is furthest from the defect.", "bonds_and_near_distances_that_change_most_Å_from_0_to_-1": ["O6–Pd1 2.005 → 2.192", "O3–Pd1 2.005 → 2.192", "Sn4–O6 2.079 → 1.988", "Sn3–O3 2.079 → 1.988", "O6–Sn2 2.067 → 1.996", "O3–Sn1 2.067 → 1.996"], "columns": "atom | place at x = 0, in Å from the defect's middle | move to x = 1, in Å | moments at x = 0 and 1, in μB | Bader charges likewise", "nearest_atoms": ["Pd1 | 0.00 0.00 0.00 | 0.00 0.00 0.00 | 0.00 0.64 | 1.63 1.43", "O1 | -1.42 -1.42 0.00 | -0.02 -0.02 0.00 | 0.00 0.01 | -1.16 -1.19", "O2 | 1.42 1.42 0.00 | 0.02 0.02 0.00 | 0.00 0.01 | -1.16 -1.19", "O3 | 0.90 -0.90 1.55 | 0.07 -0.07 0.16 | 0.00 0.12 | -1.15 -1.25", "O4 | -0.90 0.90 1.55 | 0.00 0.00 0.05 | 0.00 0.02 | -1.15 -1.20", "O5 | 0.90 -0.90 -1.55 | 0.00 0.00 -0.05 | 0.00 0.02 | -1.15 -1.20", "O6 | -0.90 0.90 -1.55 | -0.07 0.07 -0.16 | 0.00 0.12 | -1.15 -1.25", "Sn1 | 0.00 0.00 3.18 | 0.02 -0.02 0.01 | 0.00 0.01 | 2.63 2.63", "Sn2 | 0.00 0.00 -3.18 | -0.02 0.02 -0.01 | 0.00 0.01 | 2.63 2.63", "Sn3 | 2.37 -2.37 1.59 | 0.00 -0.01 0.03 | 0.00 0.01 | 2.63 2.63", "Sn4 | -2.37 2.37 -1.59 | 0.00 0.01 -0.03 | 0.00 0.01 | 2.63 2.63", "O7 | -1.44 3.29 -3.19 | -0.04 0.06 -0.04 | 0.00 0.00 | -1.31 -1.32"]}, "curves_in_HSE06": {"columns": "x | Q in u½Å | the cell's energy in eV above its own minimum, of Pd_Sn(0) | of Pd_Sn(-1). Brackets mark a point that the curve leaves out, as one charge's electrons are changing their state there or before it, and a dash one that wasn't obtained.", "points": ["-1.44 | -2.35 | 2.639 | –", "-1.10 | -1.81 | 1.433 | –", "-0.76 | -1.24 | 0.629 | –", "-0.40 | -0.66 | 0.162 | (1.066)", "0.00 | 0.00 | 0.000 | (0.760)", "0.25 | 0.41 | 0.056 | 0.445", "0.50 | 0.82 | 0.214 | 0.193", "0.75 | 1.23 | 0.462 | 0.047", "1.00 | 1.64 | 0.790 | 0.000", "1.43 | 2.34 | 1.514 | 0.129", "1.93 | 3.15 | 2.581 | 0.582", "2.46 | 4.03 | 3.924 | 1.381", "3.05 | 4.99 | 5.551 | 2.578"]}, "host_crystal": {"primitive_cell_Å": ["0.0000 0.0000 3.2007", "4.7596 0.0000 0.0000", "0.0000 4.7596 0.0000"], "supercell_matrix": [[-2, 2, -1], [2, -1, -2], [-2, -2, 1]], "nearest_image_Å": 12.4, "means_over_directions_in_r²SCAN": {"optical_permittivity": 4.12, "static_permittivity": 11.2, "mean_longitudinal_optical_phonon_meV": 79}, "masses_of_one_band_and_valley_in_HSE06": {"electron": {"density_of_states": 0.23, "harmonic_mean": 0.23}, "hole": {"density_of_states": 1.4, "harmonic_mean": 1.4}}}, "notes_on_the_results": {"notes_with_values_in_HSE06_unless_they_name_another_method": ["In DD-r²SCAN and HISS the carrier changes its orbital on the defect between the minima. The curves keep to one orbital, so barriers beyond that change are less sure.", "In r²SCAN the level lies outside the gap, so one of the two charges would give up its carrier to a band."]}, "run_times": ["HSE06 relaxation and search for lower electronic states in our DFT code, 3 runs (120 atoms): 18 to 25 s each on one H100.", "HSE06 in our DFT code: both charges' relaxations, the points of both curves, and the searches for lower electronic states (120 atoms): 131 s on one H100.", "HSE06 relaxation of the perfect supercell, and band edges in the primitive cell, in our DFT code (120 atoms): 16 s on one H200.", "HSE06 electron–phonon couplings with the band edges in our DFT code (120 atoms): 100 s on one H100.", "DD-r²SCAN in our DFT code: both charges' relaxations, the points of both curves, and the searches for lower electronic states (120 atoms): 183 s on one H100.", "DD-r²SCAN relaxation of the perfect supercell, and band edges in the primitive cell, in our DFT code (120 atoms): 12 s on one H200.", "HISS in our DFT code: both charges' relaxations, the points of both curves, and the searches for lower electronic states (120 atoms): 192 s on one H100.", "HISS relaxation of the perfect supercell, and band edges in the primitive cell, in our DFT code (120 atoms): 22 s on one H200.", "r²SCAN in our DFT code: both charges' relaxations, the points of both curves, and the searches for lower electronic states (120 atoms): 719 s on 32 vCPUs (Intel Xeon 6975P-C).", "r²SCAN relaxation of the perfect supercell, and band edges in the primitive cell, in our DFT code (120 atoms): 14 s on 32 vCPUs (Intel Xeon)."]}